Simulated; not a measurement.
{"formula": "Sr3W2O9", "space_group": "C2/c", "property": "Raman spectrum", "method": {"name": "harmonic modes at Γ, from force constants, Born charges and Raman tensors by perturbation theory in r²SCAN, with Placzek's formula for a powder's areas at 532 nm and 300 K, off resonance", "program": "The DFT code, with our own scripts for the modes, their symmetries and their areas", "known_error": "In our tests on 40 insulators, half of 110 measured Raman lines were met within 1.4%, and nine in ten within 7%; the line of largest area was the one that is measured strongest in 8 of 10 crystals (whose spectra we took from memory), and no efficiency was set against a measured one."}, "notes": ["Strongest means of largest area. Widths aren't calculated, and a narrow line may stand taller.", "Only a few kinds of bond are examined in naming a mode's motion, so it may also stretch others.", "The values leave out spin–orbit coupling.", "The remaining notes are on the crystal's structure and ground state.", "The measured crystal that matches it was made under high pressure, and may be only metastable at normal pressure.", "In a wide-gap oxide of Ti, V, Nb, Ta, Mo or W, the gap in r²SCAN is typically 0 to 15% below the measured edge of absorption, by our tests."], "caution": "Some of these results are doubtful; see the notes after them.", "values": {"lines_allowed_by_symmetry": 42, "strongest_line_cm-1": 877, "strongest_line_percent_of_area": 22, "strongest_line_efficiency_1e-9_per_cm_per_sr": 560, "total_efficiency_1e-9_per_cm_per_sr": 2500, "lines": [{"frequency_cm-1": 30, "symmetry": "Bg", "area_percent_of_strongest": null, "kinetic_energy_and_motion": "O 53%, W 31%, Sr 16%"}, {"frequency_cm-1": 50, "symmetry": "Ag", "area_percent_of_strongest": null, "kinetic_energy_and_motion": "W 46%, O 41%"}, {"frequency_cm-1": 84, "symmetry": "Bg", "area_percent_of_strongest": 17, "kinetic_energy_and_motion": "W 44%, O 36%, Sr 20%"}, {"frequency_cm-1": 93, "symmetry": "Ag", "area_percent_of_strongest": 66, "kinetic_energy_and_motion": "O 56%, Sr 36%"}, {"frequency_cm-1": 101, "symmetry": "Bg", "area_percent_of_strongest": 4, "kinetic_energy_and_motion": "W 51%, Sr 28%, O 21%"}, {"frequency_cm-1": 107, "symmetry": "Ag", "area_percent_of_strongest": 8, "kinetic_energy_and_motion": "Sr 70%, O 23%"}, {"frequency_cm-1": 114, "symmetry": "Bg", "area_percent_of_strongest": 2, "kinetic_energy_and_motion": "Sr 58%, W 32%"}, {"frequency_cm-1": 120, "symmetry": "Bg", "area_percent_of_strongest": 4, "kinetic_energy_and_motion": "Sr 89%"}, {"frequency_cm-1": 128, "symmetry": "Ag", "area_percent_of_strongest": 14, "kinetic_energy_and_motion": "Sr 61%, W 21%, O 18%"}, {"frequency_cm-1": 128, "symmetry": "Bg", "area_percent_of_strongest": 2, "kinetic_energy_and_motion": "Sr 55%, W 24%, O 21%"}, {"frequency_cm-1": 143, "symmetry": "Bg", "area_percent_of_strongest": "<1", "kinetic_energy_and_motion": "Sr 90%"}, {"frequency_cm-1": 144, "symmetry": "Ag", "area_percent_of_strongest": 53, "kinetic_energy_and_motion": "Sr 47%, O 45%"}, {"frequency_cm-1": 148, "symmetry": "Ag", "area_percent_of_strongest": 21, "kinetic_energy_and_motion": "Sr 76%, O 19%"}, {"frequency_cm-1": 152, "symmetry": "Ag", "area_percent_of_strongest": 11, "kinetic_energy_and_motion": "Sr 51%, W 26%, O 23%"}, {"frequency_cm-1": 156, "symmetry": "Ag", "area_percent_of_strongest": 12, "kinetic_energy_and_motion": "O 43%, Sr 31%, W 26%"}, {"frequency_cm-1": 162, "symmetry": "Bg", "area_percent_of_strongest": 4, "kinetic_energy_and_motion": "Sr 56%, O 28%, W 16%"}, {"frequency_cm-1": 168, "symmetry": "Bg", "area_percent_of_strongest": "<1", "kinetic_energy_and_motion": "Sr 82%"}, {"frequency_cm-1": 185, "symmetry": "Ag", "area_percent_of_strongest": 9, "kinetic_energy_and_motion": "W 49%, O 43%"}, {"frequency_cm-1": 191, "symmetry": "Bg", "area_percent_of_strongest": 8, "kinetic_energy_and_motion": "O 81%, W 17%"}, {"frequency_cm-1": 198, "symmetry": "Bg", "area_percent_of_strongest": "<1", "kinetic_energy_and_motion": "O 97%"}, {"frequency_cm-1": 218, "symmetry": "Ag", "area_percent_of_strongest": 7, "kinetic_energy_and_motion": "O 53%, W 42%"}, {"frequency_cm-1": 264, "symmetry": "Bg", "area_percent_of_strongest": 2, "kinetic_energy_and_motion": "O 85%, W 15%"}, {"frequency_cm-1": 275, "symmetry": "Ag", "area_percent_of_strongest": 10, "kinetic_energy_and_motion": "O 86%"}, {"frequency_cm-1": 293, "symmetry": "Ag", "area_percent_of_strongest": 6, "kinetic_energy_and_motion": "O 84%, W 16%"}, {"frequency_cm-1": 295, "symmetry": "Bg", "area_percent_of_strongest": 4, "kinetic_energy_and_motion": "O 91%"}, {"frequency_cm-1": 308, "symmetry": "Ag", "area_percent_of_strongest": 3, "kinetic_energy_and_motion": "O 99%"}, {"frequency_cm-1": 377, "symmetry": "Ag", "area_percent_of_strongest": 15, "kinetic_energy_and_motion": "O 91%"}, {"frequency_cm-1": 378, "symmetry": "Bg", "area_percent_of_strongest": 15, "kinetic_energy_and_motion": "O 92%"}, {"frequency_cm-1": 408, "symmetry": "Bg", "area_percent_of_strongest": 2, "kinetic_energy_and_motion": "O 93%"}, {"frequency_cm-1": 435, "symmetry": "Ag", "area_percent_of_strongest": 14, "kinetic_energy_and_motion": "O 95%"}, {"frequency_cm-1": 438, "symmetry": "Bg", "area_percent_of_strongest": 2, "kinetic_energy_and_motion": "O 99%"}, {"frequency_cm-1": 454, "symmetry": "Ag", "area_percent_of_strongest": 3, "kinetic_energy_and_motion": "O 99%"}, {"frequency_cm-1": 454, "symmetry": "Bg", "area_percent_of_strongest": 2, "kinetic_energy_and_motion": "O 100%"}, {"frequency_cm-1": 575, "symmetry": "Bg", "area_percent_of_strongest": 1, "kinetic_energy_and_motion": "O 99%; stretches W–O"}, {"frequency_cm-1": 585, "symmetry": "Ag", "area_percent_of_strongest": 11, "kinetic_energy_and_motion": "O 98%; stretches W–O"}, {"frequency_cm-1": 702, "symmetry": "Bg", "area_percent_of_strongest": 4, "kinetic_energy_and_motion": "O 94%; stretches W–O"}, {"frequency_cm-1": 706, "symmetry": "Ag", "area_percent_of_strongest": 5, "kinetic_energy_and_motion": "O 94%; stretches W–O"}, {"frequency_cm-1": 726, "symmetry": "Bg", "area_percent_of_strongest": 3, "kinetic_energy_and_motion": "O 92%; stretches W–O"}, {"frequency_cm-1": 727, "symmetry": "Ag", "area_percent_of_strongest": 4, "kinetic_energy_and_motion": "O 93%; stretches W–O"}, {"frequency_cm-1": 770, "symmetry": "Bg", "area_percent_of_strongest": 3, "kinetic_energy_and_motion": "O 92%; stretches W–O"}, {"frequency_cm-1": 877, "symmetry": "Ag", "area_percent_of_strongest": 100, "kinetic_energy_and_motion": "O 97%; stretches W–O"}, {"frequency_cm-1": 895, "symmetry": "Bg", "area_percent_of_strongest": "<1", "kinetic_energy_and_motion": "O 99%; stretches W–O"}], "optical_modes_by_where_symmetry_allows_them": {"Raman": "20Ag + 22Bg", "infrared": "19Au + 20Bu"}, "mean_electronic_permittivity": 4.3}, "structure": {"cell": {"a": 9.666, "b": 5.585, "c": 13.778, "beta": 103.15}, "sites": [["Sr", "4e", 0, 0.2405, 0.25], ["Sr", "8f", 0.1036, 0.2517, 0.5629], ["W", "8f", 0.1988, 0.259, 0.844], ["O", "4e", 0, 0.7472, 0.25], ["O", "8f", 0.1163, 0.2061, 0.0906], ["O", "8f", 0.1202, 0.4829, 0.9124], ["O", "8f", 0.158, 0.0075, 0.4061], ["O", "8f", 0.2441, 0.4295, 0.2614]], "relaxed_in": "r²SCAN", "starting_structure": "a measured one from the Crystallography Open Database"}, "ground_state": {"method": "r²SCAN", "program": "dft", "energy_above_hull_meV_per_atom": 17, "magnetic_order": "none"}, "notes_on_the_results": {"notes": ["Its lines under 50 cm⁻¹ aren't counted among the strongest, in the shares or in the efficiencies. They lie close to the laser's own line, and their areas go nearly as the inverse square of an unsure frequency. As calculated, and in percent of the strongest line above 50 cm⁻¹, those areas are 56 at 30 and 41 at 50 cm⁻¹.", "The line at 93 cm⁻¹ is 66% as strong as the strongest, so the calculation's error could make them change places.", "In the vibration at 877 cm⁻¹, with the largest move of an atom taken as 0.1 Å, the first-order changes of length include −0.01 to +0.10 Å for W–O (1.80 to 2.06 Å long, and changing most at 1.80) and −0.09 to 0.00 Å for Sr–O (2.56 to 3.06 Å long, and changing most at 2.71).", "A separate calculation of its harmonic spectrum, by frozen waves, found no imaginary mode at its own wavevectors."]}, "run_times": {"this_property": ["r²SCAN DFPT Γ-point phonons, permittivity and Born charges with their ground state (28 atoms, 30 k-points, further k-points of its own for the field's response): 6 s on one H100 GPU.", "r²SCAN DFPT Γ-point phonons with their ground state (28 atoms, 120 k-points): 3.7 min on 16 vCPUs (Intel Xeon).", "r²SCAN DFPT Raman tensors and χ⁽²⁾ with their ground state (28 atoms, 18 k-points, 32-point k-mesh for the density and further k-points of its own for the field's response): 3.9 min on 16 vCPUs (AMD EPYC).", "Together these used 2.0 vCPU-hours and 6 s of an H100."]}}